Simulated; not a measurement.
{"formula": "Rb2NaCoF6", "space_group": "Immm", "property": "lattice thermal conductivity", "of": {"temperature_K": 600}, "method": {"name": "the phonons' Boltzmann equation with three-phonon, four-phonon and isotope scattering but none by spins, and wave-like tunnelling between branches, on forces from r²SCAN+U", "program": "The DFT code, phono3py 4.13 and FourPhonon 1.3, with our own scripts for the force constants", "known_error": "Our test against measurement left out runs that failed such a check."}, "notes": ["Those differ slightly, which adds to the error of any difference between the runs, and can by itself fail a check.", "The crystal is taken as perfectly ordered, and any mixing of its elements on one kind of site, as in a solid solution, would usually lower the conductivity, and greatly if their masses differ widely.", "The forces are those of the antiferromagnetic state that was calculated, at 0 K. Heat that the spins carry is left out, and so is their scattering of phonons. That scattering would lower the lattice's part, above all where the spins are disordered. In our test at 300 K, MnF₂, MnO and MnTe, and NiO and Fe₂O₃ with a U, came out at 0.7 to 1.4 times their measured conductivities, but Cr₂O₃ at 3.4 times.", "An element's sites are numbered in the order in which the structure lists them.", "Wavevectors q are in the reciprocal axes of the conventional cell.", "The remaining notes are on the crystal's structure and ground state.", "In our tests on five chlorides and bromides, the gap in r²SCAN with a U was up to 1.5 eV too narrow. We have tested no fluoride, whose gap may be several eV too narrow.", "r²SCAN+U can choose the wrong magnetic order, or give one to a crystal that really has none.", "With a U, an order of the d orbitals can distort a crystal far more than it really does."], "caution": "Some of these results are doubtful; see the notes after them.", "values": {"conductivity_W_per_m_K": null}, "structure": {"cell": {"a": 5.897, "b": 5.955, "c": 8.448}, "sites": [["Rb", "4i", 0, 0, 0.2508], ["Na", "2b", 0, 0.5, 0.5], ["Co", "2d", 0.5, 0, 0.5], ["F", "4j", 0.5, 0, 0.269], ["F", "8n", 0.2262, 0.2697, 0]], "relaxed_in": "r²SCAN+U (U = 2.3 eV on Co)", "starting_structure": "a calculated one from the Materials Project"}, "ground_state": {"method": "r²SCAN+U", "program": "dft", "energy_above_hull_meV_per_atom": 0, "magnetic_order": "antiferromagnetic"}, "notes_on_the_results": {"notes": ["The conductivity isn't settled, since the fitted force constants miss the harmonic forces by 8.9%, where the limit is 5%. That is a failure of the fit, which in a magnet or a metal can come of the electrons changing their state as the atoms move.", "The fitted force constants miss the cubic forces by 33.8%, where the limit is 25%. That is a failure of the fit, which in a magnet or a metal can come of the electrons changing their state as the atoms move. In displacements as large as thermal motion's at 600 K the cubic forces are 36.2% of the harmonic ones, and we trust force constants of the lattice at rest only up to 30%. Its phonons' widths are on average 17.9% of their frequencies, counting none as over 100%, where we trust this perturbation theory only up to 8%. Without four-phonon scattering, whose calculated rates are unsure once they are so high, the mean width would be 11.5%. The solution itself came to 1.04 W/(m K), as a mean over directions. That and the figures below may be far off, and count as no values. In our tests, crystals that were too anharmonic mostly came out at 0.4 to 0.9 times their measured conductivities, but CuI at 4 times. The force constants were fitted to the forces in 64 randomly displaced supercells, with Born charges found by perturbation theory with PBEsol+U, on the crystal as relaxed in that, with a U of 3.32 eV on Co.", "By direction, the solution came to 1.05 W/(m K) along a, 1.02 along b and 1.04 along c.", "The heat capacity is 2.71 MJ/(m³ K). In displacements as large as classical thermal motion's, the cubic forces are 36% of the harmonic ones. The strongest bonds set that figure, which says little of a loosely held atom. Over all the modes, most of which carry little heat, the phonons' widths are on average 17.9% of their frequencies, and would be 11.5% without four-phonon scattering. Four-phonon collisions make 16% of the scattering of those that carry the heat.", "Half of the heat is carried by phonons below 51 cm⁻¹, and nine tenths below 223, in a spectrum that reaches 544 and whose widest gap runs from 400 to 439. Half is carried by free paths of over 5.9 nm, in modes that hold 0.95% of the heat capacity. Half is carried by phonons that are faster than 2.3 km/s, and half by those that live longer than 2.5 ps. These medians follow whichever modes still carry the heat, so more scattering can raise them.", "By frequency, in steps of 50 cm⁻¹ from zero, the shares of the heat are 48, 38, 4, 0, 2 and 4%, with 5% above 300. By branch, counted from the lowest at each wavevector, the first 6 carry 23, 29, 31, 1, 1 and 1%, and the other 24 together 15%.", "These are the 8 modes with the largest shares of the heat on this mesh of 810 wavevectors, each with its number of equivalent wavevectors, its frequency, speed and lifetime, and their joint share: branch 3 at q = (1/9, 1/9, 1/5), ×8, 52 cm⁻¹, 3.9 km/s, 3.5 ps, 3.2%; branch 3 at q = (0, 1/9, 1/5), ×4, 45 cm⁻¹, 4.2 km/s, 4.8 ps, 2.9%; branch 3 at q = (1/9, 0, 1/5), ×4, 45 cm⁻¹, 4.2 km/s, 4.7 ps, 2.8%; branch 3 at q = (1/9, 0, 0), ×2, 27 cm⁻¹, 4.3 km/s, 8.9 ps, 2.7%; branch 3 at q = (0, 1/9, 0), ×2, 28 cm⁻¹, 4.4 km/s, 8.3 ps, 2.6%; branch 3 at q = (0, 0, 1/5), ×2, 35 cm⁻¹, 4.2 km/s, 5.8 ps, 2.3%; branch 3 at q = (1/9, 1/9, 0), ×4, 38 cm⁻¹, 4.0 km/s, 4.3 ps, 2.0%; branch 2 at q = (1/9, 1/9, 1/5), ×8, 29 cm⁻¹, 2.5 km/s, 4.4 ps, 1.6%. The modes nearest Γ also stand for the longer waves that the mesh misses, so their shares, and those of the lowest frequencies, depend on the mesh. The four-phonon rates are sampled at random, so the lifetime and share of a mode that is scattered mostly that way can be far off.", "It would be 15% higher without four-phonon scattering, the same with one isotope of each element, and the same by relaxation times, which treat every collision as resisting the flow. Tunnelling between modes gives 35% of it, or 0.36 W/(m K), which is left out of the shares of the heat above. Our own correction for the longest sound waves, which phono3py's mesh samples poorly, gives 8% of the conductivity. In grains of 100 nm, whose walls scatter every phonon, it is 0.97 W/(m K), or 93% as much. That includes 0.36 W/(m K) of tunnelling, which was calculated again with the walls' scattering added to the modes' widths. Of the heat in those grains, tunnelling aside, half is carried below 52 cm⁻¹ and nine tenths below 241, and the lowest three branches carry 80%. With tunnelling, the conductivity within such a grain is 0.98 W/(m K) along a, 0.96 along b and 0.98 along c. Tunnelling isn't calculated again for the mean values without four-phonon scattering and with one isotope of each element, but is held at 0.36 W/(m K).", "By the fitted force constants, the lowest optical mode at Γ is 86 cm⁻¹, with 100% of its kinetic energy on F (100% on F2); and the lowest mode of the waves that double the cell, at q = (0, 1/2, 1/2), is 68 cm⁻¹, with 70% of its kinetic energy on Rb, 18% on F (12% on F2) and 12% on Co. A mode can be low because its atoms are heavy, so these shares needn't show which atom is held most loosely.", "At 600 K its phonons are strongly damped. Heat then also shifts their frequencies, which is left out, and can change the value by a third or more.", "A separate calculation of its harmonic spectrum, by frozen waves, found no imaginary mode at its own wavevectors.", "The remaining notes are on the crystal's structure and ground state.", "The crystal's structure is within 0.1 Å of space group Fm-3m.", "The crystal's relaxation began in space group Fm-3m with 10 atoms in the primitive cell, and didn't keep that symmetry."]}, "run_times": {"this_property": ["Drawing of randomly displaced supercells: 2 s on 4 vCPUs (AMD EPYC).", "r²SCAN+U single point, with its SCF unconverged, 4 runs (spin-polarised): from 11 min (100 atoms, 4 k-points) to 21 min (100 atoms, 6 k-points) on 16 vCPUs (AMD EPYC), summing to 57 min.", "r²SCAN+U single point, 4 runs (spin-polarised): from 20 min (100 atoms, 6 k-points) to 30 min (100 atoms, 4 k-points) on 32 vCPUs (AMD EPYC), summing to 99 min.", "r²SCAN+U single point, 2 runs (60 atoms, spin-polarised): 12 min (6 k-points) and 24 min (2×2×2 k-mesh) on 16 vCPUs (AMD EPYC).", "r²SCAN+U single point, 62 runs (spin-polarised): from 38 s (60 atoms, 2×2×2 k-mesh) to 9.6 min (100 atoms, 2×2×2 k-mesh) on 16 vCPUs, summing to 4.2 h.", "PBEsol+U single point, 4 runs (20 atoms, spin-polarised): from 10 s to 19 s (both of those: 24 k-points, light settings) on 4 vCPUs (AMD EPYC), summing to 54 s.", "PBEsol+U search for the lowest filling of the orbitals, 2 runs (20 atoms, 8 k-points, spin-polarised, light settings): 5 to 31 s each on 4 vCPUs (AMD EPYC).", "PBEsol+U relaxation, 2 runs (20 atoms, spin-polarised): 10 s (36 k-points, 6 steps) and 13 s (150 k-points, 2 steps) on 16 vCPUs (AMD EPYC).", "PBEsol+U single point with band energies, 2 runs (20 atoms, 150 k-points, spin-polarised): 12 s (bands at 29 k-points) and 19 s (bands at 72 k-points) on 16 vCPUs (AMD EPYC).", "PBEsol+U DFPT permittivity and Born charges with their ground state (20 atoms, 72 k-points, 288-point k-mesh for the field's response in a reduced basis, spin-polarised): 3.8 min on 16 vCPUs (AMD EPYC).", "phono3py and FourPhonon, phonon Boltzmann transport with three-phonon scattering and randomly sampled four-phonon processes, after a fit of force constants to given forces (10 atoms, 810 three-phonon q-points): 3.6 min on 16 vCPUs (AMD EPYC).", "Together these used 146 vCPU-hours."]}}